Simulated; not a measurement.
{"material": "amorphous SiO₂/largely crystalline HfO₂ with an oxide layer of Rb", "family": "dipole layers between amorphous silica and largely crystalline hafnia", "design": {"dopant": "Rb", "codopant": null, "share": 50}, "added_cations_1e14_per_cm2": {"Rb": 7.26}, "method": "Learned potentials made this structure. NEP89 quenched the two films, and PET-MAD relaxed them, and then, with every mass set to 25 u, melted the middle of the stack at 5000 K, held it at 3200 K for 4.5 ps, cooled it to 1400 K in 9 ps and then to 100 K, and relaxed it. r²SCAN at 500 eV (PAW, Γ point, dipole correction) then relaxed it for up to 12 steps, towards 0.12 eV/Å. Atoms tagged 0 stayed where the potentials put them, and those tagged 2 moved as one body. The undoped stacks' and crystalline oxides' values were calculated beforehand in the DFT code, with the same PAW files. A threshold shift is the vacuum step of a blank, which is the same stack with a layer of HfO₂, less this stack's.", "check_against_measurements": "This method missed its check: for six elements, differences between mean shifts were 0.32 V off, where 0.25 was allowed and predicting no change gives 0.44. That supports a large change's direction, and not its size. The other quantities are unchecked. No measured shift was compared for Rb.", "limits": "There is no silicon channel, gate metal or fixed charge, and the layer was put at the interface by hand. The potentials have no explicit long-range electrostatics. PET-MAD's energies favour large dipoles more than r²SCAN's do, so it probably exaggerates differences between layers. The slab's free faces can set its gap. The melt's height is fixed by an assumed volume for each oxide, which the added thickness mostly repeats.", "note": "This is one small glass. Its step scatters from glass to glass by 0.6 to 1.2 V, depending on the layer, so only the mean of many is a prediction. A state's shares are as the DFT code divides it among the atoms, and another division would give other shares.", "zero_of_the_shifts": "The blank only adds HfO₂ to HfO₂, which should shift nothing, yet its vacuum step lies 0.26 ± 0.05 V from that of the stack with no layer, for an unknown cause. So the zero of these shifts is unsure by about that much, and those from the blank were mostly more negative than the measured ones.", "threshold_shift_of_all_cells_V": {"mean": -2.166, "standard_error": 0.126, "cells": 112, "mean_from_the_stack_with_no_layer": -1.906}, "r2SCAN": {"vacuum_step_hafnia_less_silica_eV": 0.932, "slab_gap_eV": 3.142, "highest_filled_state_shares": {"Si": 0.0, "O": 0.94, "Hf": 0.04, "Rb": 0.02}, "lowest_empty_state_shares": {"Si": 0.28, "O": 0.68, "Hf": 0.0, "Rb": 0.04}, "threshold_shift_V": -2.459, "largest_force_left_eV_per_angstrom": 0.247, "dopants": {"Rb": {"effective_coordination_number": 5.21, "oxygen_bond_angstrom": 2.89, "share_of_its_oxygens_on_Si": 0.63, "share_of_its_oxygens_on_Hf": 0.43}}, "Si_O_Si_bridges": 44, "oxygens_on_one_Si": 8, "O_O_bonds": 0}, "structure_from_the_learned_potentials": {"cell_angstrom": [10.5, 10.5, 30.0], "elements": "Si Si O O Si O Si O Si Si O O O O O O Si O O Si O O Si O O O O O Si O O O O Si O O Si Si O O Si O Si Si O O Si Si O O O O O O Si O O O O O O O Si O O Si O Si Si O O Si O O O Hf Hf O Hf Hf O Hf Hf O O O O O O Hf O O O O O O O O O Hf Hf O O O Hf Hf O O O Hf O O O O Hf O Hf O O Hf Hf O Hf Hf Hf Hf O O O O O Hf O Hf O O O O O Hf O O O Hf Rb O Rb Rb Rb Rb O Rb Rb O O Rb", "tags": "101011110001111000100001101100000001100111100011101010011100011000010001112212221112122122111221222121121112122221211122121121211122221121211122111111111111", "positions_angstrom": [[0.578, 4.024, 12.02], [3.743, 7.962, 6.456], [9.814, 7.5, 13.327], [6.683, 7.696, 8.351], [9.117, 6.499, 12.362], [1.163, 7.764, 9.824], [5.812, 9.643, 12.63], [2.724, 5.648, 9.518], [7.82, 4.75, 7.509], [2.595, 2.684, 7.785], [5.491, 1.182, 6.622], [1.585, 9.731, 17.162], [4.74, 5.598, 12.69], [5.457, 10.454, 13.909], [5.148, 10.281, 11.181], [7.615, 5.301, 9.027], [2.109, 6.927, 8.765], [10.08, 1.79, 8.622], [6.045, 6.796, 10.706], [6.416, 6.373, 9.235], [4.412, 10.348, 8.584], [3.906, 3.559, 8.104], [4.159, 0.345, 7.048], [7.273, 10.002, 9.846], [5.375, 8.057, 12.856], [9.396, 4.462, 7.346], [4.268, 3.024, 13.1], [0.201, 0.148, 13.558], [6.806, 7.455, 6.739], [1.114, 6.364, 7.633], [6.284, 1.548, 9.119], [2.072, 2.208, 9.222], [2.573, 7.153, 5.604], [4.028, 4.717, 9.225], [5.128, 5.672, 8.572], [0.259, 3.568, 10.484], [10.019, 8.007, 9.885], [6.64, 1.864, 7.553], [7.368, 5.939, 6.484], [2.132, 4.528, 12.269], [0.575, 0.534, 17.282], [9.91, 5.044, 12.464], [8.296, 10.109, 11.132], [9.496, 8.738, 6.811], [3.752, 9.564, 6.156], [1.523, 3.654, 7.112], [10.408, 1.156, 12.416], [0.611, 2.117, 9.83], [4.344, 4.08, 10.669], [0.493, 5.216, 5.416], [7.474, 6.181, 12.694], [6.892, 3.44, 7.276], [0.21, 2.71, 12.941], [9.544, 8.254, 8.372], [1.056, 6.641, 6.041], [9.264, 6.846, 10.724], [9.672, 9.356, 10.716], [0.774, 1.037, 11.018], [3.296, 7.754, 8.02], [2.926, 1.389, 6.895], [8.011, 1.134, 7.156], [8.832, 1.068, 11.732], [3.83, 4.246, 12.258], [10.473, 7.84, 5.859], [5.292, 7.533, 6.123], [9.605, 1.288, 7.128], [10.063, 10.273, 6.746], [5.71, 0.089, 9.676], [0.107, 3.94, 6.408], [7.954, 8.522, 6.269], [10.096, 2.412, 6.019], [5.933, 6.635, 12.31], [6.617, 2.524, 16.913], [8.526, 9.431, 20.284], [1.828, 4.067, 22.767], [8.548, 0.566, 24.149], [5.518, 4.21, 16.724], [4.546, 7.571, 22.574], [3.301, 0.568, 24.158], [5.962, 2.317, 23.048], [8.371, 5.871, 20.74], [1.577, 2.582, 19.168], [6.799, 2.46, 18.944], [9.799, 4.07, 22.563], [0.432, 2.407, 20.89], [9.798, 0.568, 22.567], [4.597, 2.321, 24.525], [2.799, 4.199, 18.932], [4.547, 0.571, 22.571], [0.715, 5.818, 23.049], [3.84, 4.59, 15.972], [5.401, 4.05, 18.756], [9.629, 0.341, 16.731], [9.796, 7.569, 22.564], [1.827, 7.57, 22.769], [8.484, 2.005, 20.051], [9.845, 2.32, 24.523], [7.405, 9.319, 24.573], [7.405, 5.814, 24.578], [4.636, 0.531, 20.46], [5.962, 9.318, 23.051], [1.41, 1.945, 17.185], [0.404, 7.444, 18.914], [2.154, 2.318, 24.584], [9.415, 7.586, 20.35], [9.654, 0.466, 20.538], [3.153, 5.85, 20.824], [2.156, 9.318, 24.583], [5.618, 9.286, 21.0], [3.3, 7.568, 24.16], [7.077, 0.568, 22.757], [4.547, 4.075, 22.573], [1.827, 0.568, 22.77], [5.736, 2.459, 20.882], [0.714, 2.317, 23.052], [3.224, 2.102, 20.242], [6.974, 6.001, 19.023], [5.668, 5.762, 20.826], [9.846, 9.314, 24.523], [8.551, 7.564, 24.15], [9.407, 4.123, 20.406], [7.404, 2.315, 24.572], [1.648, 9.04, 19.096], [4.417, 7.625, 20.38], [0.713, 9.317, 23.052], [1.691, 5.833, 19.445], [7.077, 4.068, 22.758], [0.304, 4.214, 18.92], [7.991, 4.17, 18.949], [2.885, 7.416, 18.836], [7.074, 7.566, 22.765], [3.3, 4.068, 24.16], [9.846, 5.815, 24.52], [8.55, 4.065, 24.148], [0.391, 5.791, 20.956], [0.55, 9.243, 20.886], [4.597, 5.818, 24.535], [6.575, 5.797, 16.951], [2.154, 5.818, 24.58], [4.274, 4.114, 20.464], [5.563, 7.474, 18.846], [8.37, 7.303, 18.648], [4.599, 9.32, 24.529], [5.96, 5.815, 23.056], [7.186, 9.451, 17.744], [5.702, 0.77, 18.855], [7.937, 1.106, 14.79], [1.756, 8.715, 12.485], [3.429, 1.347, 14.926], [7.041, 3.29, 11.49], [7.438, 9.5, 12.359], [9.825, 8.111, 15.91], [1.234, 4.14, 15.487], [0.575, 0.539, 19.012], [3.282, 9.568, 20.085], [4.307, 7.465, 16.302]]}, "structure_after_r2SCAN": {"cell_angstrom": [10.5, 10.5, 30.0], "elements": "Si Si O O Si O Si O Si Si O O O O O O Si O O Si O O Si O O O O O Si O O O O Si O O Si Si O O Si O Si Si O O Si Si O O O O O O Si O O O O O O O Si O O Si O Si Si O O Si O O O Hf Hf O Hf Hf O Hf Hf O O O O O O Hf O O O O O O O O O Hf Hf O O O Hf Hf O O O Hf O O O O Hf O Hf O O Hf Hf O Hf Hf Hf Hf O O O O O Hf O Hf O O O O O Hf O O O Hf Rb O Rb Rb Rb Rb O Rb Rb O O Rb", "tags": "101011110001111000100001101100000001100111100011101010011100011000010001112212221112122122111221222121121112122221211122121121211122221121211122111111111111", "positions_angstrom": [[0.583, 3.957, 12.01], [3.743, 7.962, 6.456], [9.833, 7.397, 13.29], [6.683, 7.696, 8.351], [9.116, 6.425, 12.319], [1.15, 7.768, 9.811], [5.67, 9.703, 12.65], [2.722, 5.644, 9.499], [7.82, 4.75, 7.509], [2.595, 2.684, 7.785], [5.491, 1.182, 6.622], [0.572, 10.606, 16.49], [4.73, 5.651, 12.657], [5.124, 10.45, 13.897], [5.075, 10.342, 11.177], [7.615, 5.301, 9.027], [2.109, 6.927, 8.765], [10.08, 1.79, 8.622], [6.069, 6.811, 10.696], [6.416, 6.373, 9.235], [4.412, 10.348, 8.584], [3.906, 3.559, 8.104], [4.159, 0.345, 7.048], [7.221, 9.987, 9.889], [5.359, 8.093, 12.783], [9.396, 4.462, 7.346], [4.254, 3.183, 13.25], [0.263, -0.009, 13.433], [6.806, 7.455, 6.739], [1.114, 6.364, 7.633], [6.284, 1.548, 9.119], [2.072, 2.208, 9.222], [2.573, 7.153, 5.604], [4.028, 4.717, 9.225], [5.128, 5.672, 8.572], [0.213, 3.523, 10.47], [10.0, 7.993, 9.898], [6.64, 1.864, 7.553], [7.368, 5.939, 6.484], [2.121, 4.506, 12.137], [-0.439, 1.408, 16.503], [9.854, 4.945, 12.418], [8.236, 10.122, 11.186], [9.496, 8.738, 6.811], [3.752, 9.564, 6.156], [1.523, 3.654, 7.112], [10.42, 1.085, 12.399], [0.613, 2.085, 9.833], [4.368, 4.087, 10.675], [0.493, 5.216, 5.416], [7.469, 6.171, 12.66], [6.892, 3.44, 7.276], [0.272, 2.628, 12.907], [9.544, 8.254, 8.372], [1.056, 6.641, 6.041], [9.273, 6.777, 10.684], [9.568, 9.289, 10.767], [0.761, 0.971, 10.97], [3.296, 7.754, 8.02], [2.926, 1.389, 6.895], [8.011, 1.134, 7.156], [8.839, 1.07, 11.705], [3.805, 4.303, 12.268], [10.473, 7.84, 5.859], [5.292, 7.533, 6.123], [9.605, 1.288, 7.128], [10.063, 10.273, 6.746], [5.682, 0.103, 9.694], [0.107, 3.94, 6.408], [7.954, 8.522, 6.269], [10.096, 2.412, 6.019], [5.931, 6.668, 12.303], [5.432, 3.344, 16.198], [7.341, 10.293, 19.492], [0.604, 4.933, 22.022], [7.324, 1.432, 23.404], [4.389, 5.057, 15.891], [3.322, 8.438, 21.828], [2.077, 1.434, 23.413], [4.738, 3.184, 22.303], [7.167, 6.741, 19.966], [0.405, 3.432, 18.467], [5.58, 3.318, 18.214], [8.574, 4.936, 21.817], [-0.781, 3.25, 20.147], [8.573, 1.435, 21.821], [3.373, 3.188, 23.78], [1.611, 5.077, 18.185], [3.323, 1.438, 21.825], [-0.51, 6.684, 22.303], [2.761, 5.581, 15.09], [4.205, 4.923, 17.949], [8.686, 1.262, 15.772], [8.572, 8.436, 21.818], [0.603, 8.436, 22.023], [7.268, 2.845, 19.301], [8.621, 3.187, 23.777], [6.181, 10.185, 23.827], [6.18, 6.68, 23.832], [3.447, 1.39, 19.72], [4.738, 10.184, 22.305], [0.439, 2.792, 16.491], [-0.758, 8.312, 18.168], [0.93, 3.185, 23.839], [8.226, 8.45, 19.586], [8.454, 1.328, 19.79], [1.959, 6.704, 20.11], [0.931, 10.185, 23.838], [4.43, 10.152, 20.25], [2.075, 8.434, 23.415], [5.852, 1.434, 22.012], [3.323, 4.942, 21.828], [0.603, 1.434, 22.025], [4.535, 3.329, 20.12], [-0.51, 3.184, 22.307], [2.036, 2.972, 19.514], [5.814, 6.856, 18.25], [4.472, 6.617, 20.058], [8.622, 10.181, 23.778], [7.326, 8.431, 23.404], [8.209, 4.978, 19.655], [6.179, 3.182, 23.826], [0.472, 9.912, 18.392], [3.254, 8.488, 19.638], [-0.511, 10.184, 22.306], [0.516, 6.703, 18.746], [5.853, 4.934, 22.013], [-0.876, 5.063, 18.19], [6.806, 5.008, 18.201], [1.722, 8.283, 18.135], [5.849, 8.432, 22.02], [2.075, 4.934, 23.414], [8.622, 6.682, 23.774], [7.326, 4.932, 23.402], [-0.827, 6.66, 20.212], [-0.655, 10.13, 20.141], [3.372, 6.685, 23.789], [5.466, 6.612, 16.164], [0.93, 6.685, 23.834], [3.101, 4.99, 19.696], [4.42, 8.351, 18.107], [7.21, 8.155, 17.865], [3.374, 10.187, 23.784], [4.736, 6.682, 22.311], [6.068, 10.334, 16.908], [4.464, 1.619, 18.072], [6.769, 2.198, 14.238], [1.791, 8.492, 12.574], [2.875, 1.637, 15.01], [7.36, 3.442, 11.146], [7.322, 9.656, 12.441], [8.831, 9.014, 15.196], [0.132, 5.265, 15.28], [-0.658, 1.408, 18.216], [2.096, 10.441, 19.367], [3.279, 8.372, 15.718]]}, "run_times": ["melt and quench of 2 cells with the learned potential PET-MAD, 64 runs (156 atoms): 2,021 to 5,232 s each on 4 vCPUs (AMD EPYC, Intel Xeon).", "r²SCAN relaxation, 121 runs (156 atoms): 140 to 1,164 s each on 16 vCPUs (AMD EPYC, Intel Xeon).", "HSE06 single point, 4 runs (156 atoms): 389 to 1,005 s each on 16 vCPUs (AMD EPYC, Intel Xeon)."]}